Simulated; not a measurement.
{"formula": "C10H8MnO6", "space_group": "C2/c", "property": "infrared spectrum", "method": {"name": "r²SCAN+rVV10, from the harmonic vibrations at Γ and the Born charges, with those charges from Berry phases, and with the electronic permittivity in HSE06", "program": "dft", "known_error": "In our tests of r²SCAN on 200 measured infrared and Raman lines of 41 crystals, half of the frequencies were within 1.6% and nine in ten within 7%, soft ones worst, but no intensity was compared with a measurement; none of those tests was on a magnet."}, "notes": ["In our tests HSE06's electronic permittivity was 5% below the measured one in MnO, and 7 to 25% below PBEsol+U's in four oxides.", "By symmetry, the optical modes are 37Ag + 38Bg, seen in Raman spectra alone; and 36Au + 36Bu, seen in infrared spectra alone.", "Only a few kinds of bond are examined in naming a mode's motion, so it may also stretch others.", "The lines are at their harmonic, transverse frequencies. Stability away from Γ wasn't calculated. Intensities are areas, averaged over directions and for a mole of the formula as it's written. A relative one has the largest as 100, and is null where symmetry forbids the line. Brackets give the direction of the field that is absorbed. Only the main shares of the kinetic energy are given.", "Harmonic stretches of bonds to H lie several per cent above the real ones.", "The remaining notes are on the crystal's structure and ground state.", "Without a U, the gap in r²SCAN+rVV10 of a compound with moments on an open d shell can be several times too narrow.", "r²SCAN+rVV10 can choose the wrong magnetic order, or give one to a crystal that really has none."], "values": {"infrared_active_lines": 72, "strongest_line_cm-1": 1562, "its_intensity_km_per_mol": 1744, "total_intensity_km_per_mol": 7773, "highest_polar_longitudinal_frequency_cm-1": 3208, "lines": [{"frequency_cm-1": 54, "symmetry": "Au (∥ b)", "relative_intensity": 0, "raman_active": false, "kinetic_energy": "C 53%, O 24%"}, {"frequency_cm-1": 56, "symmetry": "Ag", "relative_intensity": null, "raman_active": true, "kinetic_energy": "O 39%, C 36%, Mn 16%", "motion": "turns C₁₀H₈O₆ groups"}, {"frequency_cm-1": 58, "symmetry": "Bu (⊥ b)", "relative_intensity": 0, "raman_active": false, "kinetic_energy": "C 46%, O 27%, H 16%", "motion": "bends C₁₀H₈O₆ groups"}, {"frequency_cm-1": 70, "symmetry": "Bg", "relative_intensity": null, "raman_active": true, "kinetic_energy": "C 53%, O 28%, H 15%", "motion": "turns C₁₀H₈O₆ groups"}, {"frequency_cm-1": 78, "symmetry": "Ag", "relative_intensity": null, "raman_active": true, "kinetic_energy": "O 32%, Mn 32%, C 28%"}, {"frequency_cm-1": 83, "symmetry": "Bg", "relative_intensity": null, "raman_active": true, "kinetic_energy": "O 70%, C 24%", "motion": "turns C₁₀H₈O₆ groups"}, {"frequency_cm-1": 87, "symmetry": "Au (∥ b)", "relative_intensity": 0, "raman_active": false, "kinetic_energy": "O 51%, C 41%", "motion": "shifts C₁₀H₈O₆ groups"}, {"frequency_cm-1": 100, "symmetry": "Au (∥ b)", "relative_intensity": 3, "raman_active": false, "kinetic_energy": "C 49%, Mn 23%", "motion": "bends C₁₀H₈O₆ groups"}, {"frequency_cm-1": 107, "symmetry": "Bu (⊥ b)", "relative_intensity": 1, "raman_active": false, "kinetic_energy": "O 77%", "motion": "bends C₁₀H₈O₆ groups"}, {"frequency_cm-1": 108, "symmetry": "Bg", "relative_intensity": null, "raman_active": true, "kinetic_energy": "C 33%, Mn 30%, O 25%"}, {"frequency_cm-1": 114, "symmetry": "Bu (⊥ b)", "relative_intensity": 0, "raman_active": false, "kinetic_energy": "C 61%, O 25%", "motion": "shifts C₁₀H₈O₆ groups"}, {"frequency_cm-1": 118, "symmetry": "Ag", "relative_intensity": null, "raman_active": true, "kinetic_energy": "O 46%, C 40%", "motion": "turns C₁₀H₈O₆ groups"}, {"frequency_cm-1": 120, "symmetry": "Bu (⊥ b)", "relative_intensity": 1, "raman_active": false, "kinetic_energy": "C 51%, O 22%", "motion": "bends C₁₀H₈O₆ groups"}, {"frequency_cm-1": 133, "symmetry": "Au (∥ b)", "relative_intensity": 0, "raman_active": false, "kinetic_energy": "C 43%, O 32%, Mn 17%"}, {"frequency_cm-1": 142, "symmetry": "Ag", "relative_intensity": null, "raman_active": true, "kinetic_energy": "Mn 40%, O 28%, C 27%"}, {"frequency_cm-1": 151, "symmetry": "Bg", "relative_intensity": null, "raman_active": true, "kinetic_energy": "O 60%, C 26%", "motion": "bends C₁₀H₈O₆ groups"}, {"frequency_cm-1": 161, "symmetry": "Au (∥ b)", "relative_intensity": 1, "raman_active": false, "kinetic_energy": "O 67%, C 28%", "motion": "bends C₁₀H₈O₆ groups"}, {"frequency_cm-1": 164, "symmetry": "Bg", "relative_intensity": null, "raman_active": true, "kinetic_energy": "O 45%, C 33%"}, {"frequency_cm-1": 167, "symmetry": "Ag", "relative_intensity": null, "raman_active": true, "kinetic_energy": "O 61%, C 24%", "motion": "bends C₁₀H₈O₆ groups"}, {"frequency_cm-1": 169, "symmetry": "Bg", "relative_intensity": null, "raman_active": true, "kinetic_energy": "Mn 73%"}, {"frequency_cm-1": 173, "symmetry": "Bu (⊥ b)", "relative_intensity": 0, "raman_active": false, "kinetic_energy": "O 44%, C 29%, Mn 20%", "motion": "bends C₁₀H₈O₆ groups"}, {"frequency_cm-1": 193, "symmetry": "Au (∥ b)", "relative_intensity": 0, "raman_active": false, "kinetic_energy": "O 48%, H 29%, C 21%", "motion": "bends C₁₀H₈O₆ groups"}, {"frequency_cm-1": 195, "symmetry": "Ag", "relative_intensity": null, "raman_active": true, "kinetic_energy": "C 49%, O 27%, H 19%", "motion": "bends C₁₀H₈O₆ groups"}, {"frequency_cm-1": 206, "symmetry": "Bu (⊥ b)", "relative_intensity": 0, "raman_active": false, "kinetic_energy": "O 55%, H 34%", "motion": "bends C₁₀H₈O₆ groups"}, {"frequency_cm-1": 208, "symmetry": "Au (∥ b)", "relative_intensity": 0, "raman_active": false, "kinetic_energy": "O 58%, C 25%", "motion": "bends C₁₀H₈O₆ groups"}, {"frequency_cm-1": 215, "symmetry": "Bg", "relative_intensity": null, "raman_active": true, "kinetic_energy": "O 32%, C 30%, H 24%", "motion": "bends C₁₀H₈O₆ groups"}, {"frequency_cm-1": 229, "symmetry": "Bg", "relative_intensity": null, "raman_active": true, "kinetic_energy": "C 45%, O 29%, H 19%", "motion": "bends C₁₀H₈O₆ groups"}, {"frequency_cm-1": 237, "symmetry": "Bu (⊥ b)", "relative_intensity": 0, "raman_active": false, "kinetic_energy": "O 37%, C 31%, Mn 23%", "motion": "bends C₁₀H₈O₆ groups"}, {"frequency_cm-1": 243, "symmetry": "Ag", "relative_intensity": null, "raman_active": true, "kinetic_energy": "O 46%, C 41%", "motion": "bends C₁₀H₈O₆ groups"}, {"frequency_cm-1": 257, "symmetry": "Au (∥ b)", "relative_intensity": 1, "raman_active": false, "kinetic_energy": "C 58%, O 21%, H 19%", "motion": "bends C₁₀H₈O₆ groups"}, {"frequency_cm-1": 275, "symmetry": "Bu (⊥ b)", "relative_intensity": 6, "raman_active": false, "kinetic_energy": "C 35%, Mn 24%, H 21%", "motion": "bends C₁₀H₈O₆ groups"}, {"frequency_cm-1": 284, "symmetry": "Ag", "relative_intensity": null, "raman_active": true, "kinetic_energy": "H 52%, O 27%, C 20%", "motion": "bends C₁₀H₈O₆ groups"}, {"frequency_cm-1": 290, "symmetry": "Au (∥ b)", "relative_intensity": 0, "raman_active": false, "kinetic_energy": "H 67%, O 21%", "motion": "bends C₁₀H₈O₆ groups"}, {"frequency_cm-1": 293, "symmetry": "Bu (⊥ b)", "relative_intensity": 2, "raman_active": false, "kinetic_energy": "H 57%, O 21%, C 20%", "motion": "bends C₁₀H₈O₆ groups"}, {"frequency_cm-1": 297, "symmetry": "Bg", "relative_intensity": null, "raman_active": true, "kinetic_energy": "H 69%, C 19%", "motion": "bends C₁₀H₈O₆ groups"}, {"frequency_cm-1": 306, "symmetry": "Ag", "relative_intensity": null, "raman_active": true, "kinetic_energy": "O 37%, H 31%, C 29%", "motion": "bends C₁₀H₈O₆ groups"}, {"frequency_cm-1": 319, "symmetry": "Au (∥ b)", "relative_intensity": 2, "raman_active": false, "kinetic_energy": "O 75%", "motion": "bends C₁₀H₈O₆ groups"}, {"frequency_cm-1": 330, "symmetry": "Bg", "relative_intensity": null, "raman_active": true, "kinetic_energy": "C 48%, O 35%", "motion": "bends C₁₀H₈O₆ groups"}, {"frequency_cm-1": 336, "symmetry": "Ag", "relative_intensity": null, "raman_active": true, "kinetic_energy": "O 52%, C 38%", "motion": "bends C₁₀H₈O₆ groups"}, {"frequency_cm-1": 344, "symmetry": "Bg", "relative_intensity": null, "raman_active": true, "kinetic_energy": "O 62%, C 30%", "motion": "bends C₁₀H₈O₆ groups"}, {"frequency_cm-1": 349, "symmetry": "Ag", "relative_intensity": null, "raman_active": true, "kinetic_energy": "O 58%, C 36%", "motion": "bends C₁₀H₈O₆ groups"}, {"frequency_cm-1": 372, "symmetry": "Bu (⊥ b)", "relative_intensity": 11, "raman_active": false, "kinetic_energy": "O 52%, Mn 38%", "motion": "stretches Mn–O"}, {"frequency_cm-1": 377, "symmetry": "Bg", "relative_intensity": null, "raman_active": true, "kinetic_energy": "O 54%, Mn 29%", "motion": "stretches Mn–O"}, {"frequency_cm-1": 427, "symmetry": "Ag", "relative_intensity": null, "raman_active": true, "kinetic_energy": "C 57%, O 37%", "motion": "bends C₁₀H₈O₆ groups"}, {"frequency_cm-1": 427, "symmetry": "Au (∥ b)", "relative_intensity": 0, "raman_active": false, "kinetic_energy": "O 56%, C 39%", "motion": "bends C₁₀H₈O₆ groups"}, {"frequency_cm-1": 432, "symmetry": "Bg", "relative_intensity": null, "raman_active": true, "kinetic_energy": "C 65%, O 29%", "motion": "bends C₁₀H₈O₆ groups"}, {"frequency_cm-1": 433, "symmetry": "Bu (⊥ b)", "relative_intensity": 1, "raman_active": false, "kinetic_energy": "O 50%, C 41%", "motion": "bends C₁₀H₈O₆ groups"}, {"frequency_cm-1": 449, "symmetry": "Ag", "relative_intensity": null, "raman_active": true, "kinetic_energy": "O 53%, C 42%", "motion": "bends C₁₀H₈O₆ groups"}, {"frequency_cm-1": 450, "symmetry": "Bg", "relative_intensity": null, "raman_active": true, "kinetic_energy": "O 56%, C 35%", "motion": "bends C₁₀H₈O₆ groups"}, {"frequency_cm-1": 463, "symmetry": "Bu (⊥ b)", "relative_intensity": 1, "raman_active": false, "kinetic_energy": "O 44%, C 41%", "motion": "bends C₁₀H₈O₆ groups"}, {"frequency_cm-1": 464, "symmetry": "Au (∥ b)", "relative_intensity": 0, "raman_active": false, "kinetic_energy": "C 59%, O 22%, H 19%", "motion": "bends C₁₀H₈O₆ groups"}, {"frequency_cm-1": 471, "symmetry": "Bu (⊥ b)", "relative_intensity": 0, "raman_active": false, "kinetic_energy": "C 57%, O 27%, H 16%", "motion": "bends C₁₀H₈O₆ groups"}, {"frequency_cm-1": 478, "symmetry": "Au (∥ b)", "relative_intensity": 0, "raman_active": false, "kinetic_energy": "C 43%, O 43%", "motion": "bends C₁₀H₈O₆ groups"}, {"frequency_cm-1": 510, "symmetry": "Ag", "relative_intensity": null, "raman_active": true, "kinetic_energy": "O 63%, C 28%", "motion": "bends C₁₀H₈O₆ groups"}, {"frequency_cm-1": 513, "symmetry": "Bg", "relative_intensity": null, "raman_active": true, "kinetic_energy": "O 63%, C 26%", "motion": "bends C₁₀H₈O₆ groups"}, {"frequency_cm-1": 589, "symmetry": "Bu (⊥ b)", "relative_intensity": 3, "raman_active": false, "kinetic_energy": "C 52%, O 41%", "motion": "bends C₁₀H₈O₆ groups"}, {"frequency_cm-1": 595, "symmetry": "Au (∥ b)", "relative_intensity": 0, "raman_active": false, "kinetic_energy": "C 53%, O 42%", "motion": "bends C₁₀H₈O₆ groups"}, {"frequency_cm-1": 619, "symmetry": "Bu (⊥ b)", "relative_intensity": 0, "raman_active": false, "kinetic_energy": "C 79%", "motion": "bends C₁₀H₈O₆ groups"}, {"frequency_cm-1": 623, "symmetry": "Au (∥ b)", "relative_intensity": 1, "raman_active": false, "kinetic_energy": "C 79%", "motion": "bends C₁₀H₈O₆ groups"}, {"frequency_cm-1": 685, "symmetry": "Bg", "relative_intensity": null, "raman_active": true, "kinetic_energy": "C 64%, O 26%", "motion": "bends C₁₀H₈O₆ groups"}, {"frequency_cm-1": 687, "symmetry": "Ag", "relative_intensity": null, "raman_active": true, "kinetic_energy": "C 64%, O 25%", "motion": "bends C₁₀H₈O₆ groups"}, {"frequency_cm-1": 701, "symmetry": "Bg", "relative_intensity": null, "raman_active": true, "kinetic_energy": "C 83%", "motion": "bends C₁₀H₈O₆ groups"}, {"frequency_cm-1": 702, "symmetry": "Ag", "relative_intensity": null, "raman_active": true, "kinetic_energy": "C 83%", "motion": "bends C₁₀H₈O₆ groups"}, {"frequency_cm-1": 718, "symmetry": "Bg", "relative_intensity": null, "raman_active": true, "kinetic_energy": "C 77%", "motion": "bends C₁₀H₈O₆ groups"}, {"frequency_cm-1": 719, "symmetry": "Ag", "relative_intensity": null, "raman_active": true, "kinetic_energy": "C 78%", "motion": "bends C₁₀H₈O₆ groups"}, {"frequency_cm-1": 761, "symmetry": "Bu (⊥ b)", "relative_intensity": 18, "raman_active": false, "kinetic_energy": "O 49%, C 44%", "motion": "bends C₁₀H₈O₆ groups"}, {"frequency_cm-1": 765, "symmetry": "Au (∥ b)", "relative_intensity": 2, "raman_active": false, "kinetic_energy": "O 49%, C 44%", "motion": "bends C₁₀H₈O₆ groups"}, {"frequency_cm-1": 807, "symmetry": "Ag", "relative_intensity": null, "raman_active": true, "kinetic_energy": "C 74%, H 16%", "motion": "bends C₁₀H₈O₆ groups"}, {"frequency_cm-1": 807, "symmetry": "Bg", "relative_intensity": null, "raman_active": true, "kinetic_energy": "C 77%", "motion": "bends C₁₀H₈O₆ groups"}, {"frequency_cm-1": 811, "symmetry": "Bu (⊥ b)", "relative_intensity": 4, "raman_active": false, "kinetic_energy": "C 85%", "motion": "bends C₁₀H₈O₆ groups"}, {"frequency_cm-1": 812, "symmetry": "Au (∥ b)", "relative_intensity": 3, "raman_active": false, "kinetic_energy": "C 84%", "motion": "bends C₁₀H₈O₆ groups"}, {"frequency_cm-1": 813, "symmetry": "Bg", "relative_intensity": null, "raman_active": true, "kinetic_energy": "O 54%, C 43%"}, {"frequency_cm-1": 816, "symmetry": "Ag", "relative_intensity": null, "raman_active": true, "kinetic_energy": "O 55%, C 42%"}, {"frequency_cm-1": 870, "symmetry": "Bu (⊥ b)", "relative_intensity": 4, "raman_active": false, "kinetic_energy": "O 52%, C 39%"}, {"frequency_cm-1": 873, "symmetry": "Au (∥ b)", "relative_intensity": 1, "raman_active": false, "kinetic_energy": "O 53%, C 38%"}, {"frequency_cm-1": 899, "symmetry": "Ag", "relative_intensity": null, "raman_active": true, "kinetic_energy": "H 59%, C 40%", "motion": "bends C₁₀H₈O₆ groups"}, {"frequency_cm-1": 904, "symmetry": "Bg", "relative_intensity": null, "raman_active": true, "kinetic_energy": "H 62%, C 38%", "motion": "bends C₁₀H₈O₆ groups"}, {"frequency_cm-1": 914, "symmetry": "Au (∥ b)", "relative_intensity": 3, "raman_active": false, "kinetic_energy": "H 64%, C 34%", "motion": "bends C₁₀H₈O₆ groups"}, {"frequency_cm-1": 914, "symmetry": "Bu (⊥ b)", "relative_intensity": 0, "raman_active": false, "kinetic_energy": "H 65%, C 34%", "motion": "bends C₁₀H₈O₆ groups"}, {"frequency_cm-1": 996, "symmetry": "Ag", "relative_intensity": null, "raman_active": true, "kinetic_energy": "C 58%, O 38%", "motion": "stretches C–O"}, {"frequency_cm-1": 996, "symmetry": "Bg", "relative_intensity": null, "raman_active": true, "kinetic_energy": "C 59%, O 36%", "motion": "stretches C–O"}, {"frequency_cm-1": 1031, "symmetry": "Au (∥ b)", "relative_intensity": 6, "raman_active": false, "kinetic_energy": "C 49%, O 46%", "motion": "stretches C–O"}, {"frequency_cm-1": 1032, "symmetry": "Bu (⊥ b)", "relative_intensity": 15, "raman_active": false, "kinetic_energy": "C 50%, O 46%", "motion": "stretches C–O"}, {"frequency_cm-1": 1083, "symmetry": "Ag", "relative_intensity": null, "raman_active": true, "kinetic_energy": "C 51%, O 45%"}, {"frequency_cm-1": 1084, "symmetry": "Bg", "relative_intensity": null, "raman_active": true, "kinetic_energy": "C 51%, O 45%"}, {"frequency_cm-1": 1152, "symmetry": "Au (∥ b)", "relative_intensity": 0, "raman_active": false, "kinetic_energy": "C 48%, H 40%"}, {"frequency_cm-1": 1152, "symmetry": "Bu (⊥ b)", "relative_intensity": 0, "raman_active": false, "kinetic_energy": "C 47%, H 41%"}, {"frequency_cm-1": 1165, "symmetry": "Au (∥ b)", "relative_intensity": 0, "raman_active": false, "kinetic_energy": "H 77%, C 18%", "motion": "bends C₁₀H₈O₆ groups"}, {"frequency_cm-1": 1166, "symmetry": "Bu (⊥ b)", "relative_intensity": 0, "raman_active": false, "kinetic_energy": "H 77%, C 18%", "motion": "bends C₁₀H₈O₆ groups"}, {"frequency_cm-1": 1167, "symmetry": "Bg", "relative_intensity": null, "raman_active": true, "kinetic_energy": "H 77%, C 18%", "motion": "bends C₁₀H₈O₆ groups"}, {"frequency_cm-1": 1167, "symmetry": "Ag", "relative_intensity": null, "raman_active": true, "kinetic_energy": "H 77%, C 18%", "motion": "bends C₁₀H₈O₆ groups"}, {"frequency_cm-1": 1203, "symmetry": "Bu (⊥ b)", "relative_intensity": 9, "raman_active": false, "kinetic_energy": "H 59%, C 35%", "motion": "bends C₁₀H₈O₆ groups"}, {"frequency_cm-1": 1205, "symmetry": "Au (∥ b)", "relative_intensity": 2, "raman_active": false, "kinetic_energy": "H 60%, C 35%", "motion": "bends C₁₀H₈O₆ groups"}, {"frequency_cm-1": 1209, "symmetry": "Bg", "relative_intensity": null, "raman_active": true, "kinetic_energy": "H 64%, C 30%", "motion": "bends C₁₀H₈O₆ groups"}, {"frequency_cm-1": 1209, "symmetry": "Ag", "relative_intensity": null, "raman_active": true, "kinetic_energy": "H 63%, C 31%", "motion": "bends C₁₀H₈O₆ groups"}, {"frequency_cm-1": 1214, "symmetry": "Bu (⊥ b)", "relative_intensity": 25, "raman_active": false, "kinetic_energy": "C 48%, H 32%, O 20%"}, {"frequency_cm-1": 1215, "symmetry": "Au (∥ b)", "relative_intensity": 4, "raman_active": false, "kinetic_energy": "C 48%, H 32%, O 20%"}, {"frequency_cm-1": 1270, "symmetry": "Bg", "relative_intensity": null, "raman_active": true, "kinetic_energy": "C 46%, H 40%"}, {"frequency_cm-1": 1270, "symmetry": "Ag", "relative_intensity": null, "raman_active": true, "kinetic_energy": "C 48%, H 37%"}, {"frequency_cm-1": 1283, "symmetry": "Bg", "relative_intensity": null, "raman_active": true, "kinetic_energy": "H 47%, C 43%"}, {"frequency_cm-1": 1284, "symmetry": "Ag", "relative_intensity": null, "raman_active": true, "kinetic_energy": "H 51%, C 40%", "motion": "bends C₁₀H₈O₆ groups"}, {"frequency_cm-1": 1342, "symmetry": "Au (∥ b)", "relative_intensity": 10, "raman_active": false, "kinetic_energy": "C 76%, O 22%"}, {"frequency_cm-1": 1343, "symmetry": "Bu (⊥ b)", "relative_intensity": 50, "raman_active": false, "kinetic_energy": "C 74%, O 24%"}, {"frequency_cm-1": 1380, "symmetry": "Au (∥ b)", "relative_intensity": 0, "raman_active": false, "kinetic_energy": "C 89%", "motion": "stretches C–C"}, {"frequency_cm-1": 1381, "symmetry": "Bu (⊥ b)", "relative_intensity": 1, "raman_active": false, "kinetic_energy": "C 90%", "motion": "stretches C–C antisymmetrically"}, {"frequency_cm-1": 1408, "symmetry": "Bg", "relative_intensity": null, "raman_active": true, "kinetic_energy": "C 68%, O 32%", "motion": "stretches C–O symmetrically"}, {"frequency_cm-1": 1409, "symmetry": "Ag", "relative_intensity": null, "raman_active": true, "kinetic_energy": "C 66%, O 32%", "motion": "stretches C–O symmetrically"}, {"frequency_cm-1": 1418, "symmetry": "Bu (⊥ b)", "relative_intensity": 71, "raman_active": false, "kinetic_energy": "C 74%, H 16%"}, {"frequency_cm-1": 1422, "symmetry": "Au (∥ b)", "relative_intensity": 7, "raman_active": false, "kinetic_energy": "C 79%"}, {"frequency_cm-1": 1462, "symmetry": "Bu (⊥ b)", "relative_intensity": 7, "raman_active": false, "kinetic_energy": "H 76%, C 23%", "motion": "bends C₁₀H₈O₆ groups"}, {"frequency_cm-1": 1463, "symmetry": "Ag", "relative_intensity": null, "raman_active": true, "kinetic_energy": "H 83%", "motion": "bends C₁₀H₈O₆ groups"}, {"frequency_cm-1": 1464, "symmetry": "Bg", "relative_intensity": null, "raman_active": true, "kinetic_energy": "H 85%", "motion": "bends C₁₀H₈O₆ groups"}, {"frequency_cm-1": 1465, "symmetry": "Au (∥ b)", "relative_intensity": 0, "raman_active": false, "kinetic_energy": "H 76%, C 23%", "motion": "bends C₁₀H₈O₆ groups"}, {"frequency_cm-1": 1472, "symmetry": "Bu (⊥ b)", "relative_intensity": 3, "raman_active": false, "kinetic_energy": "H 91%", "motion": "bends C₁₀H₈O₆ groups"}, {"frequency_cm-1": 1472, "symmetry": "Au (∥ b)", "relative_intensity": 6, "raman_active": false, "kinetic_energy": "H 92%", "motion": "bends C₁₀H₈O₆ groups"}, {"frequency_cm-1": 1476, "symmetry": "Bg", "relative_intensity": null, "raman_active": true, "kinetic_energy": "H 96%", "motion": "bends C₁₀H₈O₆ groups"}, {"frequency_cm-1": 1478, "symmetry": "Ag", "relative_intensity": null, "raman_active": true, "kinetic_energy": "H 95%", "motion": "bends C₁₀H₈O₆ groups"}, {"frequency_cm-1": 1486, "symmetry": "Au (∥ b)", "relative_intensity": 1, "raman_active": false, "kinetic_energy": "H 85%", "motion": "bends C₁₀H₈O₆ groups"}, {"frequency_cm-1": 1490, "symmetry": "Bg", "relative_intensity": null, "raman_active": true, "kinetic_energy": "H 95%", "motion": "bends C₁₀H₈O₆ groups"}, {"frequency_cm-1": 1493, "symmetry": "Ag", "relative_intensity": null, "raman_active": true, "kinetic_energy": "H 95%", "motion": "bends C₁₀H₈O₆ groups"}, {"frequency_cm-1": 1493, "symmetry": "Bu (⊥ b)", "relative_intensity": 13, "raman_active": false, "kinetic_energy": "H 81%, C 16%", "motion": "bends C₁₀H₈O₆ groups"}, {"frequency_cm-1": 1506, "symmetry": "Bu (⊥ b)", "relative_intensity": 4, "raman_active": false, "kinetic_energy": "C 58%, H 40%"}, {"frequency_cm-1": 1508, "symmetry": "Au (∥ b)", "relative_intensity": 0, "raman_active": false, "kinetic_energy": "C 56%, H 42%"}, {"frequency_cm-1": 1529, "symmetry": "Ag", "relative_intensity": null, "raman_active": true, "kinetic_energy": "C 74%, O 25%", "motion": "stretches C–O antisymmetrically"}, {"frequency_cm-1": 1548, "symmetry": "Bg", "relative_intensity": null, "raman_active": true, "kinetic_energy": "C 76%, O 22%", "motion": "stretches C–O antisymmetrically"}, {"frequency_cm-1": 1562, "symmetry": "Bu (⊥ b)", "relative_intensity": 100, "raman_active": false, "kinetic_energy": "C 72%, O 25%", "motion": "stretches C–O antisymmetrically"}, {"frequency_cm-1": 1586, "symmetry": "Au (∥ b)", "relative_intensity": 24, "raman_active": false, "kinetic_energy": "C 73%, O 25%", "motion": "stretches C–O antisymmetrically"}, {"frequency_cm-1": 1594, "symmetry": "Ag", "relative_intensity": null, "raman_active": true, "kinetic_energy": "C 95%", "motion": "stretches C–C antisymmetrically"}, {"frequency_cm-1": 1598, "symmetry": "Bg", "relative_intensity": null, "raman_active": true, "kinetic_energy": "C 92%", "motion": "stretches C–C antisymmetrically"}, {"frequency_cm-1": 1638, "symmetry": "Bg", "relative_intensity": null, "raman_active": true, "kinetic_energy": "C 91%", "motion": "stretches C–C antisymmetrically"}, {"frequency_cm-1": 1639, "symmetry": "Ag", "relative_intensity": null, "raman_active": true, "kinetic_energy": "C 92%", "motion": "stretches C–C antisymmetrically"}, {"frequency_cm-1": 3006, "symmetry": "Ag", "relative_intensity": null, "raman_active": true, "kinetic_energy": "H 97%", "motion": "stretches C–H"}, {"frequency_cm-1": 3006, "symmetry": "Bg", "relative_intensity": null, "raman_active": true, "kinetic_energy": "H 97%", "motion": "stretches C–H"}, {"frequency_cm-1": 3007, "symmetry": "Au (∥ b)", "relative_intensity": 1, "raman_active": false, "kinetic_energy": "H 97%", "motion": "stretches C–H"}, {"frequency_cm-1": 3007, "symmetry": "Bu (⊥ b)", "relative_intensity": 4, "raman_active": false, "kinetic_energy": "H 97%", "motion": "stretches C–H"}, {"frequency_cm-1": 3089, "symmetry": "Ag", "relative_intensity": null, "raman_active": true, "kinetic_energy": "H 91%", "motion": "stretches C–H antisymmetrically"}, {"frequency_cm-1": 3089, "symmetry": "Bg", "relative_intensity": null, "raman_active": true, "kinetic_energy": "H 91%", "motion": "stretches C–H antisymmetrically"}, {"frequency_cm-1": 3090, "symmetry": "Bu (⊥ b)", "relative_intensity": 1, "raman_active": false, "kinetic_energy": "H 91%", "motion": "stretches C–H antisymmetrically"}, {"frequency_cm-1": 3090, "symmetry": "Au (∥ b)", "relative_intensity": 2, "raman_active": false, "kinetic_energy": "H 91%", "motion": "stretches C–H antisymmetrically"}, {"frequency_cm-1": 3169, "symmetry": "Au (∥ b)", "relative_intensity": 0, "raman_active": false, "kinetic_energy": "H 91%", "motion": "stretches C–H antisymmetrically"}, {"frequency_cm-1": 3169, "symmetry": "Bu (⊥ b)", "relative_intensity": 0, "raman_active": false, "kinetic_energy": "H 91%", "motion": "stretches C–H antisymmetrically"}, {"frequency_cm-1": 3170, "symmetry": "Bg", "relative_intensity": null, "raman_active": true, "kinetic_energy": "H 91%", "motion": "stretches C–H antisymmetrically"}, {"frequency_cm-1": 3170, "symmetry": "Ag", "relative_intensity": null, "raman_active": true, "kinetic_energy": "H 91%", "motion": "stretches C–H antisymmetrically"}, {"frequency_cm-1": 3207, "symmetry": "Bu (⊥ b)", "relative_intensity": 0, "raman_active": false, "kinetic_energy": "H 92%", "motion": "stretches C–H"}, {"frequency_cm-1": 3207, "symmetry": "Au (∥ b)", "relative_intensity": 0, "raman_active": false, "kinetic_energy": "H 92%", "motion": "stretches C–H"}, {"frequency_cm-1": 3209, "symmetry": "Ag", "relative_intensity": null, "raman_active": true, "kinetic_energy": "H 92%", "motion": "stretches C–H"}, {"frequency_cm-1": 3209, "symmetry": "Bg", "relative_intensity": null, "raman_active": true, "kinetic_energy": "H 92%", "motion": "stretches C–H"}]}, "structure": {"cell": {"a": 16.601, "b": 8.506, "c": 7.215, "beta": 98.23}, "sites": [["Mn", "4e", 0, 0.0892, 0.25], ["H", "8f", 0.0469, 0.3945, 0.0245], ["H", "8f", 0.1336, 0.5066, 0.1258], ["H", "8f", 0.1465, 0.3256, 0.006], ["H", "8f", 0.2453, 0.1019, 0.7907], ["C", "8f", 0.1011, 0.1282, 0.6085], ["C", "8f", 0.1092, 0.3889, 0.0947], ["C", "8f", 0.1759, 0.1952, 0.5478], ["C", "8f", 0.1767, 0.2787, 0.3794], ["C", "8f", 0.2492, 0.168, 0.6644], ["O", "8f", 0.0313, 0.1619, 0.5206], ["O", "8f", 0.1051, 0.3041, 0.2648], ["O", "8f", 0.1093, 0.0363, 0.747]], "relaxed_in": "r²SCAN+rVV10", "starting_structure": "a measured one from the Crystallography Open Database"}, "ground_state": {"method": "r²SCAN+rVV10", "program": "dft", "energy_above_hull_meV_per_atom": 239, "magnetic_order": "antiferromagnetic"}, "notes_on_the_results": {"notes": ["The Born charges, as means over directions and each element's atoms, are 2.37 for Mn, 0.05 for H, 0.56 for C and −1.39 for O. A line's dipole needn't follow from the mean Born charges, since their principal values run from −0.93 to 3.15 for C and from −2.66 to −0.37 for O."]}, "run_times": {"this_property": ["r²SCAN+rVV10 finite-difference Γ-point phonons with their ground state (50 atoms, 32 k-points, spin-polarised): 80 min on 16 vCPUs (Intel Xeon).", "r²SCAN+rVV10 single point with Berry-phase polarisation, 76 runs (50 atoms, 4×4×4 k-mesh, spin-polarised): 24 s to 1.9 min each on 16 vCPUs, summing to 75 min.", "HSE06 single point (50 atoms, 9 k-points, spin-polarised): 92 s on 16 vCPUs (Intel Xeon).", "HSE06 DFPT permittivity and Born charges with their ground state (50 atoms, 9 k-points, further k-points of its own for the field's response, spin-polarised): 9.8 min on 32 vCPUs (Intel Xeon).", "Together these used 47 vCPU-hours."]}}